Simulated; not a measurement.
{"formula": "YAgP2", "space_group": "P4/nmm", "property": "relaxed structure and formation energy", "method": {"name": "r²SCAN", "program": "dft", "known_error": "On compounds other than oxides and halides in our tests, it missed measured formation enthalpies by 0.06 eV per atom and volumes by 1.6% on average. Its competing phases and elements may have used any of our builds. Put on one zero, their energies agreed within 0.13 meV per atom in nine of ten, but about one magnetic run in fifty ended in another state."}, "notes": ["A learned potential took the relaxation's first steps, and DFT finished it. No distortion of lower symmetry was looked for, except any that an order of spins or orbitals brings, so the crystal may be unstable against one.", "The hull is built from a list of measured and predicted phases of these elements, in the same method. Most of those were relaxed by a learned potential and then loosely by DFT, which in a few left the potential's cell as it was.", "In our tests the cohesive energies of 22 transition metals missed by 0.4 eV per atom on average, and a compound carries its elements' errors in proportion.", "The states at the Fermi level are averaged over about 0.1 eV.", "A label such as P1 counts that element's sites, in the structure's order.", "The formation energy is relative to hcp Y (ferromagnetic in r²SCAN, unlike the real metal; the moments lower that metal by about 40 meV per Y atom), fcc Ag and black P (measured enthalpies usually start from red P or else from white P, which lies higher).", "Our list of phases has no other structure of this formula, so none was compared."], "structure": {"origin_choice": 2, "cell": {"a": 3.818, "c": 10.317}, "sites": [["Y", "2c", 0.25, 0.25, 0.2803], ["Ag", "2a", 0.75, 0.25, 0], ["P", "2b", 0.75, 0.25, 0.5], ["P", "2c", 0.25, 0.25, 0.817]], "relaxed_in": "r²SCAN", "before_relaxation": {"source": "a calculated one from the Alexandria database", "space_group": "P4/nmm", "origin_choice": 2, "cell": {"a": 3.844, "c": 10.223}, "sites": [["Y", "2c", 0.25, 0.25, 0.2801], ["Ag", "2a", 0.75, 0.25, 0], ["P", "2b", 0.75, 0.25, 0.5], ["P", "2c", 0.25, 0.25, 0.8151]]}}, "values": {"formation_energy_eV_per_atom": -0.82, "energy_above_hull_meV_per_atom": 135, "cohesive_energy_eV_per_atom": 4.26, "band_gap_eV": 0.0, "states_at_fermi_level_per_eV_per_atom": 0.21, "unenhanced_sommerfeld_coefficient_mJ_per_K2_per_mol_of_atoms": 0.49, "density_g_per_cm3": 5.71, "volume_Å3_per_atom": 18.8, "magnetic_order": "none", "dimensions_of_bonding": 3, "is_polar": false, "nearest_neighbours_Å": {"Ag–P": 2.69, "P–P": 2.7, "Y–P": 2.88}, "neighbours": {"Y": "8 P (4 at 2.88 and 4 at 2.96 Å)", "Ag": "4 P at 2.69 Å and 4 Ag at 2.70 Å [AgP₄ tetrahedron, angles 91 to 120°]", "P1": "4 P at 2.70 Å and 4 Y at 2.96 Å", "P2": "4 Ag at 2.69 Å and 4 Y at 2.88 Å"}, "shortest_distances_of_other_pairs_Å": {"Y–Ag": 3.46, "Y–Y": 3.82}, "lowest_mixture_of_other_formulas": [{"formula": "YP", "space_group": "Fm-3m", "share_of_atoms": 0.5, "formation_energy_eV_per_atom": -1.872, "structure_is_from": "the Materials Project"}, {"formula": "Ag3P11", "space_group": "Cm", "share_of_atoms": 0.318, "formation_energy_eV_per_atom": -0.06, "structure_is_from": "the Materials Project"}, {"formula": "Ag", "share_of_atoms": 0.182}], "energy_above_that_mixture_meV_per_atom": 135}, "notes_on_the_results": {"notes": ["Through its 8 P, Y shares faces with 4 Y, edges with 4 Y and 4 Ag, and corners with 4 Y and 8 Ag. Through its 4 P, Ag shares edges with 4 Y and 4 Ag, and corners with 8 Y and 4 Ag (Ag–P–Ag 91°).", "The relaxed crystal is itself among the listed phases, one built by analogy with a form of YCuP₂.", "No lower state came from starting with parallel spins.", "Its electrons could fill whole bands, but these overlap the next by at least 0.87 eV."]}, "run_times": {"relaxation_and_ground_state": ["The learned potential PET-MAD, first guess at the structure, which DFT may not use (8 atoms): 8 s on 4 vCPUs (AMD EPYC).", "r²SCAN single point, 5 runs (8 atoms): from 10 s (256 k-points, light settings) to 21 s (256 k-points, spin-polarised, light settings) on 4 vCPUs (Intel Xeon), summing to 80 s.", "r²SCAN relaxation (8 atoms, 256 k-points, 6 steps): 32 s on 4 vCPUs (Intel Xeon).", "r²SCAN single point with band energies (8 atoms, 300 k-points, bands at 156 k-points): 18 s on 4 vCPUs (Intel Xeon).", "Together these used 9.2 vCPU-minutes."]}}